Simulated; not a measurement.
{"formula": "Tl4PbSe3", "space_group": "P4/ncc", "property": "refractive index and optical absorption", "method": {"name": "r²SCAN with spin–orbit coupling, by independent particles, with the shift that would give HSE06's gap without the coupling, and without excitons, local fields or phonons", "program": "dft"}, "notes": ["Optical spectrum by independent particles, in the DFT code with r²SCAN and spin–orbit coupling, on the structure that r²SCAN+rVV10 relaxed, without excitons, local fields or phonons. Each transition is smeared by 0.1 eV, which limits how well an onset is placed.", "The remaining notes are on the crystal's structure and ground state.", "Without spin–orbit coupling, the gap in r²SCAN+rVV10 of a compound of Pb, Bi or Po can be far wider than the real one, as it is in PbTe and Bi₂Te₃.", "With spin–orbit coupling a gap in r²SCAN+rVV10 is usually too narrow, so it needn't be nearer the real one than the gap without."], "caution": "Some of these results are doubtful; see the notes after them.", "values": {"refractive_index_at_589_nm": null, "onset_of_direct_absorption_at_1_per_μm_eV": null}, "structure": {"origin_choice": 2, "cell": {"a": 8.489, "c": 12.782}, "sites": [["Tl", "16g", 0.0802, 0.6292, 0.0943], ["Pb", "4c", 0.25, 0.25, 0.2154], ["Se", "4c", 0.25, 0.25, 0.4933], ["Se", "8f", 0.0814, 0.9186, 0.25]], "relaxed_in": "r²SCAN+rVV10", "starting_structure": "a calculated one from the Materials Project"}, "ground_state": {"method": "r²SCAN+rVV10", "program": "dft", "energy_above_hull_meV_per_atom": 0, "magnetic_order": "none"}, "notes_on_the_results": {"notes": ["Since the unshifted direct gap with the coupling is so narrow, none of the figures in these notes is given as a value.", "No transition is moved, since without the coupling the least direct gap is already 0.37 eV, as in HSE06. The coupling narrows r²SCAN's least direct gap by 0.31 eV, to 0.05 eV. It narrows r²SCAN's band gap by 0.31 eV, and the same change turns the 0.37 eV in HSE06 into 0.06 eV.", "Averaged over polarisations, absorption reaches 1 per μm (10⁴ cm⁻¹) at 0.85 eV, which is 0.80 eV above the band gap of 0.06 eV, and 10 per μm at 1.38 eV. At 589 nm (2.10 eV) it is 44 per μm. Direct absorption that is under 1 per μm, but can still matter in a thick piece, begins at the least direct gap of 0.06 eV.", "Some polarisation reaches 1 per μm at 0.74 eV, and at 0.91 eV all of them do, a spread of 0.17 eV. By axis, it is first reached at 0.91 eV across c and 0.74 eV along c.", "Up to 7 eV, the mean ε₂, smoothed by 0.1 eV, has a peak of 22 at 2.5 eV.", "With the ions held, the mean permittivity is 17.43 in the static limit, for a long-wave index of 4.17 and a birefringence of 0.038. At 589 nm the mean refractive index is 4.67 (4.68 across c and 4.67 along c), with a birefringence of 0.007. That photon's energy lies above the direct gap, so the index there is the real part of a complex one, and can change fast with the wavelength. The mean index doesn't rise from 656 nm to 486, where it is 4.91 and 4.12, so it has no Abbe number.", "Sunlight (AM1.5G) offers 69.0 mA/cm² above the band gap of 0.06 eV, of which a film 500 nm thick on a mirror, with no reflection at its front, absorbs 56.2. With only the radiative loss of a perfect absorber with that gap, the film's efficiency would be 0.1%.", "Without the coupling, by the same functional and shift, absorption would reach 1 per μm at 1.18 eV, which is 0.81 eV above its band gap of 0.37 eV; the spread between polarisations would be 0.29 eV; at 589 nm the absorption would be 33 per μm and the index 4.82; the film's efficiency would be 5.0%.", "With the coupling the unshifted direct gap is under 0.15 eV. In this sum one k-point at so narrow a gap stands for its whole cell of the mesh, or is missed, so the absorption near the edge and the permittivity can be out several times over."], "on_the_method": {"known_error": "Our tests don't cover a spectrum that fails its checks."}}, "run_times": {"this_property": ["r²SCAN single point, 2 runs (32 atoms): 30 s (18 k-points) and 33 s (36 k-points) on 4 vCPUs.", "r²SCAN single point with band energies, 2 runs (32 atoms, 36 k-points): 19 s (bands at 3 k-points) and 48 s (bands at 42 k-points) on 16 vCPUs (Intel Xeon).", "HSE06 single point with band energies (32 atoms, 8 k-points, bands at 2 k-points): 45 s on 32 vCPUs (Intel Xeon).", "r²SCAN+SOC single point with band energies (32 atoms, 36 k-points, with a search for the band edges over many further k-points): 74 s on 16 vCPUs (Intel Xeon).", "r²SCAN+SOC ground state and band symmetries (32 atoms, 32 k-points): 10 min on 16 vCPUs (AMD EPYC).", "r²SCAN+SOC single point with independent-particle optics (32 atoms, 75 k-points, 600-point k-mesh for the optics, 780 bands): 38 min on 16 vCPUs (Intel Xeon).", "r²SCAN single point with independent-particle optics (32 atoms, 75 k-points, 600-point k-mesh for the optics, 390 bands): 5.2 min on 16 vCPUs (Intel Xeon).", "r²SCAN single point with independent-particle optics (32 atoms, 36 k-points, 18-point k-mesh for the optics, 390 bands, k·p interpolation between the k-points): 2.7 min on 4 vCPUs (AMD EPYC).", "Together these used 16 vCPU-hours."]}}